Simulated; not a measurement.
{"formula": "MgCrO4", "space_group": "Cmcm", "property": "point defect", "of": {"defect": "F on O's site", "site": ["O", "8g", 0.2479, 0.973, 0.25]}, "method": {"name": "r²SCAN supercell at one k-point, searched from several starting structures in PBEsol, corrected for its size, and set against HSE06's band edges", "program": "VASP 6.6.1, with our DFT code for the band edges and the permittivity, and pydefect 0.10.1 for the correction", "known_error": "Twenty donors' levels were 0.15 eV from measured ones on average, but the seven deeper than 0.1 eV were 0.4 off and the worst 1.4; formation energies were 0.5 eV off for Schottky and Frenkel pairs, nearly all in halides, and a like calculation of neutral oxygen vacancies was 0.8 eV off."}, "notes": ["Only the nearest neighbours are listed, so longer bonds may be left out.", "The remaining notes are on the crystal's structure and ground state.", "In a chromate or an alkali metal's vanadate, the gap in r²SCAN can be too wide, as four were by 15 to 23% in our tests."], "caution": "Some of these results are doubtful; see the notes after them.", "values": {"stable_charges": null, "transition_levels": null, "formation_energy_with_fermi_level_at_valence_band_top_eV": null, "formation_energy_with_fermi_level_in_mid_gap_eV": null}, "structure": {"cell": {"a": 5.485, "b": 8.314, "c": 6.345}, "sites": [["Mg", "4a", 0, 0, 0], ["Cr", "4c", 0, 0.3587, 0.25], ["O", "8f", 0, 0.2467, 0.0438], ["O", "8g", 0.2479, 0.973, 0.25]], "relaxed_in": "r²SCAN", "starting_structure": "a calculated one from the Materials Project"}, "ground_state": {"method": "r²SCAN", "program": "our DFT code", "energy_above_hull_meV_per_atom": 0, "magnetic_order": "none"}, "notes_on_the_results": {"notes": ["Charges from +1 to −1 were calculated, in a supercell of 96 atoms whose images lie 11.0 Å apart. There, at one mean-value k-point, away from Γ, VASP relaxed eight defect structures with PBEsol, and then, with r²SCAN, the best at each charge that the defect held. A relaxation stops, often at its first step in the second functional, once it is predicted to gain under 4 meV more in the first or 8 meV in the second, and that gain is counted. One that runs out of steps may have up to 50 meV left. The size correction (after Kumagai and Oba) uses a static permittivity of 5.9 to 9.6 by axis. Of two sites it is on the one that is lowest at a charge of +1, by 0.08 eV in PBEsol. Its other charges were started only there, and on another site its levels may differ.", "The band edges are HSE06's, by our DFT code, 3.8 eV apart. Aligned by the mean electrostatic potential, HSE06's valence-band top lies 0.67 eV below r²SCAN's, and its conduction-band bottom 0.46 eV above r²SCAN's, whose gap is 2.65 eV with the supercell's settings. Unless it is said below, a deep level stays put while those edges move, so its depth changes by that edge's shift.", "The defect's levels aren't settled, since at a charge of 0 a run didn't finish or didn't settle.", "The study goes on without counting those runs of the defect, so none of the numbers below is settled. As the Fermi level rises through the gap, the defect's charge goes from +1 to 0. (+1/0) lies 2.34 eV above the valence-band top and 1.44 eV below the conduction-band bottom. A missing state could only deepen the donor level.", "At a charge of +1, it has 1 Cr at 1.80 Å and 1 Mg at 2.20 Å, where O had 1 Cr at 1.68 Å and 1 Mg at 2.10 Å. At a charge of 0, with one unpaired electron and 78% of the atoms' spin on one Cr, it has 1 Cr at 1.87 Å and 2 Mg at 2.14 Å, where O had 1 Cr at 1.68 Å and 2 Mg at 2.10 Å.", "Formation energy, not settled: 1.13 eV with the Fermi level in mid-gap (−0.76 eV at the valence-band top and 1.58 eV at the conduction-band bottom), with chemical potentials, counted from the elements at 0 K, of −3.27 eV for F and −0.98 eV for O, in equilibrium with solid MgO from the Materials Project, solid MgF₂ from the Materials Project and solid MgCr₂O₄ from the Materials Project. By these energies the crystal can't form from O₂ at 1000 K and 1 bar (−1.10 eV for O), so the growth that needs the least of that gas is taken, whether or not it is the best. Where the energy is below zero, the defect would form until it had moved the Fermi level.", "At a charge of 0 the defect can capture a hole from the valence-band top, which frees 2.34 eV. Its luminescence isn't settled, since its levels aren't, so these numbers are only for information. The atoms then move, by 1.7 amu^½ Å in mass-weighted distance, and give 0.92 eV to phonons, so the emission peaks at 1.43 eV. Of that relaxation, 0.27 eV is the correction for the cell's size, mostly for the ions' polarisation beyond it. The motion and its forces are only those within the cell. By the forces that set off that motion, the phonons' mean energy is 78 meV, and so the Huang–Rhys factor is 12. That makes the band 0.63 eV wide at half its height in the cold, and 0.66 eV at 300 K. The two states' parabolas cross 0.55 eV up, which is the classical barrier to capture without light. Any error in HSE06's gap passes into these energies.", "At a charge of 0 at least one starting structure didn't settle, or rearranged the whole cell, and is left out. At a charge of −1 the extra electrons spread widely from each of the search's usual starting structures that settled in PBEsol, whose conduction band lies too low. So three distorted starting structures were relaxed again at a k-point where that band lies 0.11 eV higher. None gave a settled structure with those electrons localised in the gap. A DX centre isn't ruled out."]}, "run_times": {"this_property": ["Our DFT code, r²SCAN single point (12 atoms, 60 k-points): 5 s on 4 vCPUs (AMD EPYC).", "Our DFT code, HSE06 single point with band energies (12 atoms, 84 k-points, bands at 1 k-point): 33 s on 16 vCPUs (AMD EPYC).", "Our DFT code, r²SCAN single point with band energies (12 atoms, 180 k-points, bands at 4 k-points): 7 s on 4 vCPUs (AMD EPYC).", "Our DFT code, r²SCAN DFPT Γ-point phonons, permittivity and Born charges with their ground state (12 atoms, 128 k-points, further k-points of its own for the field's response): 27 s on 16 vCPUs (AMD EPYC).", "pydefect, finite-size charge corrections, 9 runs: 2 to 3 s each on 4 vCPUs (AMD EPYC), summing to 19 s.", "Its runs, timed or not, include those on the perfect crystal, and any on an element, but not those behind its hull of competing phases."]}}